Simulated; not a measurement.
{"formula": "Ti4Zn3Al", "space_group": "Pmmm", "property": "magnetic ground state among collinear orders", "method": {"name": "r²SCAN", "program": "dft", "known_error": "On metals with no moment on V to Ni or in an f shell in our tests, it told rightly whether a magnet has a net moment or is an antiferromagnet in 4 of 7, gave moments to 7 of 18 that have no magnetic order, and made weak magnets' moments several times too large. Its competing phases and elements may have used any of our builds. Put on one zero, their energies agreed within 0.13 meV per atom in nine of ten, but about one magnetic run in fifty ended in another state."}, "notes": ["The moments are spins alone, and a site's is that within a sphere whose radius is about 0.4 of its atom's shortest bond.", "A label such as Ti1 counts that element's sites, in the structure's order.", "r²SCAN can give a metal moments that are too large, or that the real one lacks, and can choose the wrong order."], "caution": "Some of these results are doubtful; see the notes after them.", "structure": {"cell": {"a": 3.967, "b": 3.959, "c": 7.927}, "sites": [["Ti", "1a", 0, 0, 0], ["Ti", "1c", 0, 0, 0.5], ["Ti", "2r", 0, 0.5, 0.2468], ["Zn", "1f", 0.5, 0.5, 0], ["Zn", "2s", 0.5, 0, 0.2505], ["Al", "1h", 0.5, 0.5, 0.5]], "relaxed_in": "r²SCAN", "starting_structure": "a calculated one from the Alexandria database"}, "values": {"magnetic_order": "antiferromagnetic", "kind_of_order_is_decided_in_this_method": true, "net_moment_μB_per_formula_unit": 0.0, "site_moments_μB": {"Ti1": [0.81, -0.81], "Ti2": [0.74, -0.74], "Ti3": [0.77, -0.77]}, "list_of_orders": [{"order": "the ground state's order (spins opposed in none of the Ti1–Ti3 pairs at 2.78 Å, none of the Ti2–Ti3 pairs at 2.82 Å and half of the Ti1–Ti1 pairs at 3.96 Å)", "energy_meV_per_magnetic_atom": -7.2}, {"order": "spins opposed in 1/4 of the Ti1–Ti3 pairs at 2.78 Å, 1/4 of the Ti2–Ti3 pairs at 2.82 Å and 3/4 of the Ti1–Ti1 pairs at 3.96 Å", "energy_meV_per_magnetic_atom": -5.0}, {"order": "parallel spins", "energy_meV_per_magnetic_atom": 0}, {"order": "spins opposed in all of the Ti1–Ti3 pairs at 2.78 Å, none of the Ti2–Ti3 pairs at 2.82 Å and none of the Ti1–Ti1 pairs at 3.96 Å", "energy_meV_per_magnetic_atom": 29}]}, "ground_state": {"method": "r²SCAN", "program": "dft", "energy_above_hull_meV_per_atom": 0}, "notes_on_the_results": {"notes": ["By their coarse meshes of k-points, the list's energies can be several meV off.", "Spins are parallel out to 3.91 Å, and opposed in half of the Ti1–Ti1 pairs at 3.96 Å and in half of the Ti2–Ti2 pairs at 3.96 Å. The spins form alternating (100) layers, 4.0 Å apart.", "This is the lowest state found from 23 collinear starts. The list's distances and energies, per Ti, are from rougher runs with fewer k-points, on the structure relaxed from parallel spins. With the full k-points, and relaxed only where that promised a gain, this state lies 7.2 meV per Ti below parallel spins. Relaxing this order promised next to no gain, so its structure is the one to which the parallel start relaxed. The list leaves out further states, from +14.6 up."]}}